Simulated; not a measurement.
{"formula": "Na3CoCr3O8", "space_group": "R-3m", "property": "effective masses", "method": {"name": "r²SCAN+U without spin–orbit coupling or phonons, as the bare bands' conductivity masses, averaged over each edge's carriers at 300 K", "program": "The DFT code and BoltzTraP2 26.3.1"}, "notes": ["A carrier's mass is the harmonic mean over directions.", "The distance to the next band is the least at one k-point, among the states within 0.1 eV of the edge.", "The masses are averaged over magnetic domains.", "The moments are held in their order, which a real crystal may have lost at 300 K. Another order, even of nearly the same energy, can halve or double a heavy mass.", "These masses can depend strongly on the U, and with the same U two codes differed by a quarter in one of our tests. Real carriers in such a crystal may hop as small polarons, which are left out.", "The remaining notes are on the crystal's structure and ground state.", "In our tests on oxides, the gap in r²SCAN with a U missed measured ones by 0.5 eV on average, and was about as often too wide as too narrow.", "r²SCAN+U can choose the wrong magnetic order, or give one to a crystal that really has none."], "caution": "Some of these results are doubtful; see the notes after them.", "values": {"electron_mass_mₑ": 2.1, "electron_masses_by_direction_mₑ": {"in the ab plane": 1.7, "along c": 3.5}, "electron_density_of_states_mass_mₑ": 2.5, "effective_density_of_conduction_states_at_300_K_per_cm3": 9.9e+19, "distance_to_the_next_conduction_band_of_its_spin_eV": 0.18, "hole_mass_mₑ": 4.5, "hole_masses_by_direction_mₑ": {"in the ab plane": 3.8, "along c": 7.8}, "hole_density_of_states_mass_mₑ": 5.1, "effective_density_of_valence_states_at_300_K_per_cm3": 2.9e+20, "distance_to_the_next_valence_band_of_its_spin_eV": 0.05}, "structure": {"cell": {"a": 5.857, "c": 16.083}, "sites": [["Na", "9d", 0.5, 0, 0.5], ["Co", "3a", 0, 0, 0], ["Cr", "9e", 0.5, 0, 0], ["O", "6c", 0, 0, 0.2672], ["O", "18h", 0.1604, 0.8396, 0.0625]], "relaxed_in": "r²SCAN+U (U = 2.3 eV on Co and 1 eV on Cr)", "starting_structure": "a calculated one from the Alexandria database"}, "ground_state": {"method": "r²SCAN+U", "program": "dft", "energy_above_hull_meV_per_atom": 52, "magnetic_order": "antiferromagnetic"}, "notes_on_the_results": {"notes": ["The gap of these bands, 0.85 eV, is well under HSE06's, 2.12, but HSE06 can overstate the gaps of such compounds, so either may be the nearer.", "The magnetic cell is twice as large as the crystal's primitive cell. That folds the bands, so the next band can be the same one, brought from another wavevector.", "The remaining notes are on the crystal's structure and ground state.", "In its magnetic order, a distortion shifts atoms by up to 0.01 Å, which is averaged out in the structure that is given."], "on_the_method": {"known_error": "We have no test on magnets or on bands as narrow as its holes', whose masses depend strongly on the functional and the U, and whose real carriers often hop as small polarons."}}, "run_times": {"this_property": ["r²SCAN+U single point with band energies, 5 runs (30 atoms, 160 k-points, spin-polarised): from 68 s (bands at 53 k-points) to 6.2 min (bands at 320 k-points) on 16 vCPUs (Intel Xeon), summing to 19 min.", "BoltzTraP2, band interpolation and Boltzmann transport (30 atoms, 18 bands, 441 irreducible k-points): 9 s on 4 vCPUs (AMD EPYC).", "Together these used 5.0 vCPU-hours."]}}